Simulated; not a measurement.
{"formula": "AgHfO(PO4)", "space_group": "C2/c", "property": "surface energy and band edges", "of": {"face": "(1 0 0)", "termination": "O, with O at 0.68 Å and AgHfOP at 1.14 Å beneath it as cut"}, "method": {"name": "r²SCAN on a slab, with HSE06 for the band edges that are marked so", "program": "dft", "known_error": "In our tests on ten faces, ionisation energies were on average 0.4 eV off in HSE06 and 0.8 in r²SCAN, and up to 1.1 and 1.7 too low (MgO), and seven faces' affinities 0.3 and 0.4 eV off on average, and up to 0.9 and 1.2; the surface energy is untested."}, "notes": ["The band edges are the crystal's own, and leave out the face's states in the gap.", "The cut breaks 6.0 Hf–O (2.12 Å) bonds per nm², besides 6.0 Ag–O (2.77 Å) contacts, for the two new faces together.", "The slab is bare and stoichiometric. A learned potential (PET-OMat) chose its cut and starting positions, from which r²SCAN relaxed it, with its middle held. A reconstruction may have been missed.", "The values leave out spin–orbit coupling.", "The remaining notes are on the crystal's structure and ground state.", "r²SCAN puts Cu's and Ag's filled d levels too high, so such a compound's gap is typically 0.8 to 1.5 eV too narrow, and can close."], "values": {"surface_energy_J_per_m2": 0.67, "ionisation_energy_eV": 6.5, "electron_affinity_eV": 3.13, "ionisation_energy_hse06_eV": 7.33, "electron_affinity_hse06_eV": 2.71, "gap_at_face_eV": 3.14, "filled_surface_states_above_valence_top_eV": 0.23, "tensile_surface_stress_averaged_over_directions_N_per_m": 2.0, "outer_atoms_move_out_from_slab_middle_A": {"O": 0.02}}, "structure": {"cell": {"a": 7.111, "b": 8.708, "c": 7.606, "beta": 117.04}, "sites": [["Ag", "4e", 0, 0.3264, 0.25], ["Hf", "4a", 0, 0, 0], ["P", "4e", 0, 0.6758, 0.25], ["O", "4e", 0, 0.0743, 0.25], ["O", "8f", 0.0737, 0.2227, 0.6275], ["O", "8f", 0.1805, 0.431, 0.887]], "relaxed_in": "r²SCAN", "starting_structure": "a calculated one from the Alexandria database", "slab": {"atoms": 96, "thickness_A": 19.0, "surface_cell": {"a": 7.61, "b": 8.71, "gamma": 90.0}}}, "ground_state": {"method": "r²SCAN", "program": "dft", "energy_above_hull_meV_per_atom": 41, "magnetic_order": "none"}, "run_times": {"this_property": ["The learned potential PET-OMat, first guess at the structure, which DFT may not use (16 atoms): 11 s on 4 vCPUs (AMD EPYC).", "The learned potential PET-OMat, screening and relaxations of candidate slabs, 3 runs (at most 128 atoms): from 3.9 min (1 face) to 16 min (14 faces) on 16 vCPUs (Intel Xeon), summing to 25 min.", "r²SCAN relaxation in a fixed cell, 6 runs (cell with vacuum): from 38 s (48 atoms, 9 k-points, 9 steps) to 2.6 min (64 atoms, 9 k-points, 7 steps) on 16 vCPUs (Intel Xeon), summing to 10 min.", "r²SCAN single point, 10 runs (cell with vacuum): from 18 s (64 atoms, 4 k-points) to 1.7 min (96 atoms, 9 k-points) on 16 vCPUs (Intel Xeon), summing to 8.0 min.", "r²SCAN single point, 3 runs (16 atoms): from 16 s to 17 s (both of those: 60 k-points) on 4 vCPUs (Intel Xeon), summing to 50 s.", "r²SCAN single point with band energies, 3 runs (cell with vacuum): from 62 s to 2.8 min (both of those: 64 atoms, 12 k-points, bands at 29 k-points) on 16 vCPUs (Intel Xeon), summing to 6.0 min.", "r²SCAN single point with band energies, 2 runs (16 atoms, bands at 1 k-point): 8 s (30 k-points) and 8 s (45 k-points) on 4 vCPUs (Intel Xeon).", "HSE06 single point with band energies (16 atoms, 30 k-points, bands at 1 k-point): 13 s on 16 vCPUs (Intel Xeon).", "HSE06 single point, 3 runs (cell with vacuum): from 2.1 min to 2.3 min (both of those: 48 atoms, 6 k-points) on 16 vCPUs (Intel Xeon), summing to 6.8 min.", "Together these used 15 vCPU-hours.", "These runs were for 3 cuts of its faces together."]}}